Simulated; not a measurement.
{"formula": "Mn3IrN", "space_group": "Pm-3m", "property": "optical response and colour of a metal", "method": {"name": "r²SCAN", "program": "dft", "known_error": "In our tests on 21 metals, its reflectance near 633 nm missed the measured one by 4 percentage points in the median, but by 19 to 28 in copper, TiN and AuAl₂, and in an earlier test by 38 in VN."}, "notes": ["The spectrum is that of independent particles, without local fields or spin–orbit coupling. The free electrons' damping isn't calculated, but taken as 0.1 eV. The transitions between bands are smeared by 0.1 eV, and their lifetimes, which would smooth peaks and dips, are left out.", "A reflectance is a flat surface's at normal incidence, and the colour is that of its mirror reflection in daylight. They and ε are means over polarisations. The film is free-standing and has that mean ε, and the sunlight is AM1.5G. The sphere is far smaller than the wavelength, and a value for a range is a mean over photon energy.", "These are the figures of the magnetic order that is given, and can change much with that order. The plasma energy and colour can be far off if the moments are false. Its magnetic order, with its orbitals, has less symmetry than the structure, and so adds to any difference between polarisations. Domains, or warmth, would average that part out.", "The lowest plasmon is taken as the first energy at which ε₁ rises through zero with an ε₂ under 2, or under 5 if that zero is sharp. The strongest peak of energy loss can lie far higher. Over 8 eV ε₁ often grazes zero, so the plasmon can be many eV wide, and another zero could have counted. Its energy hasn't been tested against measurement.", "The remaining notes are on the crystal's structure and ground state.", "r²SCAN can give a metal moments that are too large, or that the real one lacks, and can choose the wrong order.", "r²SCAN's large moments on Mn made several metals' volumes over 5% too large in our tests."], "caution": "The crystal's structure or ground state is in some doubt; see the notes after the results.", "structure": {"cell": {"a": 3.93}, "sites": [["Mn", "3c", 0, 0.5, 0.5], ["Ir", "1a", 0, 0, 0], ["N", "1b", 0.5, 0.5, 0.5]], "relaxed_in": "r²SCAN", "starting_structure": "a measured one from the Crystallography Open Database"}, "values": {"unscreened_plasma_energy_of_free_electrons_eV": 3.26, "polarisation_of_plasmon_and_onset": "in the direction in which the crystal conducts best", "lowest_plasmon_eV": 20.17, "interband_onset_eV": null, "reflectance_percent": {"450 nm": 54, "550 nm": 53, "633 nm": 53, "650 nm": 53}, "permittivity_at_633_nm": {"ε1": 4.8, "ε2": 23}, "interband_ε2": {"0.5 eV": 50, "0.75 eV": 45, "1 eV": 34, "1.25 eV": 32, "1.5 eV": 28, "2 eV": 23, "3 eV": 17, "5 eV": 7.8}, "colour_CIELAB": {"L*": 78, "a*": 0, "b*": 0, "C*": 1}, "sunlight_absorbed_by_an_opaque_piece_percent": 42, "daylight_through_a_10_nm_film_percent": 20, "width_of_hyperbolic_range_eV": null, "absorption_of_a_small_sphere_in_water_um2_per_um3": {"400 to 700 nm": 12, "700 to 1350 nm": 4.4}, "mean_interband_ε2_from_800_to_2500_nm": 38}, "ground_state": {"method": "r²SCAN", "program": "dft", "energy_above_hull_meV_per_atom": 2, "magnetic_order": "antiferromagnetic"}, "notes_on_the_results": {"notes": ["The DFT code found the electrons' ground state again for the spectrum, with its own PAW datasets, at the structure that an earlier build had relaxed. The spectrum's ε₁ includes, at each photon energy, the part from the empty bands above those that are summed, and from the atoms' cores where their datasets allow that.", "The free electrons' plasma energy is 3.26 eV (3.9 along b, 3.9 along a and 1.4 along c). The plasmon is given for light polarised in the direction in which the crystal conducts best. That polarisation's ε₁ first rises through zero at 1.76 eV, but with an ε₂ of 22 that is too damped to count as a plasmon. The lowest zero that is sharp, or has little loss, is the plasmon at 20.17 eV.", "Up to 8 eV, the mean ε₂ of the transitions between bands has a local peak of 60 at 0.6 eV. For light polarised in the direction in which the crystal conducts best, the ε₂ of the transitions between bands is already over 1 at 0.3 eV, the lowest energy that is looked at, so no onset is given. A clear window, in which it stays under 1 just above the plasmon, is looked for only where the plasmon lies under 5 eV.", "The absorption of a small sphere of it in water has no strong, clear peak between 0.5 and 5 eV, but rises to 69 μm² per μm³ by 5 eV. The sphere's plasmon needs ε₁ near −3.5 and a small ε₂.", "From 0.3 eV, the lowest energy that is looked at, to 1.76 eV, ε₁ is negative for one polarisation and positive for another, and that is the widest of several such stretches. But to count as hyperbolic it has to be larger in size than ε₂ in both, and no such range is 0.05 eV wide. Within that stretch it comes nearest at 0.30 eV, where ε is −80 + 125i along a and 28 + 14i along c.", "The order of its spins splits polarisations that the structure makes alike, so its contrast between polarisations and any hyperbolic range may owe something to that order, and aren't given as values.", "ε₁ only grazes zero at the plasmon of 20.17 eV, so a small change in ε₁ would remove that crossing. From 19.94 eV, where it turns negative, up to the plasmon, it stays within 0.03 of zero.", "The remaining notes are on the crystal's structure and ground state.", "In its magnetic order, a distortion strains the crystal by up to 1.2% and shifts atoms by up to 0.05 Å, which is averaged out in the structure that is given."]}, "run_times": {"this_property": ["r²SCAN single point with independent-particle optics (10 atoms, 810 k-points, 81 empty bands, k·p interpolation between 405 of the k-points, spin-polarised): 3.0 min on 16 vCPUs (Intel Xeon)."]}}